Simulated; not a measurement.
{"formula": "MgCuSn", "space_group": "P-62m", "property": "Mössbauer parameters", "of": {"nucleus": "119Sn"}, "method": {"name": "r²SCAN", "program": "dft", "known_error": "In our tests its isomer shifts missed 27 measured ones by 0.12 mm/s on average, and its splittings were typically a quarter off, and too large for tin(II)."}, "notes": ["The parameters are for atoms at rest. Velocities are for the γ ray of 23.87 keV. The splitting has the sign of eQVzz, for the excited level's tabulated quadrupole moment Q of −132 mb (Stone, IAEA, INDC(NDS)-0833, 2021).", "The isomer shift is against CaSnO₃ or SnO₂, from the density at the nucleus by a straight line that is fitted to the measured shifts of 27 sites. How well it ranks similar crystals hasn't been tested.", "Spin–orbit coupling is left out, which can move the gradients at and beside Sn. In our tests it moved some heavy elements' by next to nothing, and Bi's in Bi₂Se₃ by over half.", "Where the asymmetry is near 1, the signs and Vzz's axis say little."], "values": {"sites": {"Sn": {"isomer_shift_mm_per_s": 2.01, "quadrupole_splitting_mm_per_s": 1.14, "Vzz_1e21_V_per_m2": -12.2, "asymmetry": 0.92, "Vzz_axis": "at right angles to c"}}}, "structure": {"cell": {"a": 7.319, "c": 3.603}, "sites": [["Mg", "3f", 0.3838, 0, 0], ["Cu", "1a", 0, 0, 0], ["Cu", "2d", "1/3", "2/3", 0.5], ["Sn", "3g", 0.7194, 0, 0.5]], "relaxed_in": "r²SCAN", "starting_structure": "a calculated one from the Open Quantum Materials Database"}, "ground_state": {"method": "r²SCAN", "program": "dft", "energy_above_hull_meV_per_atom": 110, "magnetic_order": "none"}, "notes_on_the_results": {"notes": ["By Löwdin's projections, Sn's valence shell holds 1.68 s and 3.53 p electrons, of which the p orbital along the axis of Vzz holds 1.32 electrons, and the two across it 1.10 each on average. These counts move charge from anions to cations, so they compare only between sites with like neighbours, and to about 0.03 electron. In our tests such counts followed large changes of a gradient, but not always those of about 10%. In a few test crystals an s electron was worth about +3.6 mm/s of shift, and a p electron −0.4.", "The remaining notes are on the crystal's structure and ground state.", "The crystal lies 110 meV per atom above another structure of this formula, one from the Materials Project in space group F-43m."]}, "run_times": {"this_property": ["r²SCAN single point with electric field gradients (9 atoms, 2,783 k-points): 47 s on 16 vCPUs (Intel Xeon).", "r²SCAN single point with electric field gradients (9 atoms, 1,458 k-points): 64 s on 4 vCPUs (Intel Xeon).", "r²SCAN single point (9 atoms, 686 k-points): 56 s on 4 vCPUs (Intel Xeon).", "Together these used 21 vCPU-minutes."]}}